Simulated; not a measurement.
{"formula": "Y8AsP3Te3", "space_group": "R-3m", "property": "electric field gradients and quadrupole couplings", "method": {"name": "r²SCAN+rVV10", "program": "dft", "known_error": "In our tests on 74 crystals, 83 quadrupole couplings of various elements lay typically 10% from the measured ones, and within 25% four times in five, though small ones can be far off."}, "notes": ["The gradients are for atoms at rest. Vzz is the tensor's principal value of largest size. A coupling is the size of eQVzz/h, for the isotope's tabulated quadrupole moment Q (Stone, IAEA, INDC(NDS)-0833, 2021). A site's number counts its element's sites in the structure's order.", "Spin–orbit coupling is left out, which can move the gradients at and beside Te. In our tests it moved some heavy elements' by next to nothing, and Bi's in Bi₂Se₃ by over half."], "caution": "Some of these results are doubtful; see the notes after them.", "structure": {"cell": {"a": 8.174, "c": 20.828}, "sites": [["Y", "6c", 0, 0, 0.2637], ["Y", "18h", 0.1618, 0.8382, 0.5935], ["As", "3a", 0, 0, 0], ["P", "9e", 0.5, 0, 0], ["Te", "9d", 0.5, 0, 0.5]], "relaxed_in": "r²SCAN+rVV10", "starting_structure": "a calculated one from the Alexandria database"}, "values": {"sites": {"Y1": {"Vzz_1e21_V_per_m2": 0.36, "asymmetry": 0.0}, "Y2": {"Vzz_1e21_V_per_m2": 2.69, "asymmetry": 0.06}, "As": {"Vzz_1e21_V_per_m2": 0.51, "asymmetry": 0.0, "Vzz_axis": "along c", "isotope": "75As", "quadrupole_coupling_size_MHz": 3.87, "highest_NQR_line_MHz": 1.94}, "P": {"Vzz_1e21_V_per_m2": 0.58, "asymmetry": 0.06}, "Te": {"Vzz_1e21_V_per_m2": -4.21, "asymmetry": 0.12}}}, "ground_state": {"method": "r²SCAN+rVV10", "program": "dft", "energy_above_hull_meV_per_atom": 55, "magnetic_order": "none"}, "notes_on_the_results": {"notes": ["By Löwdin's projections, As's p orbital along the axis of Vzz holds 1.36 electrons, and the two across it 1.34 each on average. These counts move charge from anions to cations, so they compare only between sites with like neighbours, and to about 0.03 electron. In our tests an imbalance of under 0.2 electron followed the gradient poorly.", "At Y1, Y2, P and Te, a coarser mesh of k-points may change the gradient by up to a quarter, or by 0.04 × 10²¹ V/m² where it is small."]}, "run_times": {"this_property": ["r²SCAN+rVV10 single point with electric field gradients, 2 runs (15 atoms): 24 s (6×6×6 k-mesh) and 31 s (8×8×8 k-mesh) on 16 vCPUs (Intel Xeon).", "r²SCAN+rVV10 single point (15 atoms, 6×6×6 k-mesh): 24 s on 16 vCPUs (Intel Xeon).", "Together these used 21 vCPU-minutes."]}}